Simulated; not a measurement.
{"formula": "NaCuZrTe3", "space_group": "Pnma", "property": "effective masses", "method": {"name": "r²SCAN+rVV10 without spin–orbit coupling or phonons, as the bare bands' conductivity masses, averaged over each edge's carriers at 300 K", "program": "The DFT code and BoltzTraP2 26.3.1"}, "notes": ["A carrier's mass is the harmonic mean over directions.", "The distance to the next band is the least at one k-point, among the states within 0.1 eV of the edge.", "Spin–orbit coupling on its heavy atoms can change the masses markedly.", "The remaining notes are on the crystal's structure and ground state.", "r²SCAN+rVV10 puts Cu's and Ag's filled d levels too high, so such a compound's gap is typically 0.6 to 1.1 eV too narrow, and can close.", "With spin–orbit coupling a gap in r²SCAN+rVV10 is usually too narrow, so it needn't be nearer the real one than the gap without."], "caution": "Some of these results are doubtful; see the notes after them.", "structure": {"cell": {"a": 14.403, "b": 4.078, "c": 11.009}, "sites": [["Na", "4c", 0.2256, 0.25, 0.0506], ["Cu", "4c", 0.4928, 0.25, 0.5915], ["Zr", "4c", 0.0093, 0.25, 0.318], ["Te", "4c", 0.1053, 0.25, 0.5623], ["Te", "4c", 0.3584, 0.25, 0.7509], ["Te", "4c", 0.3922, 0.25, 0.386]], "relaxed_in": "r²SCAN+rVV10", "starting_structure": "a calculated one from the Materials Project"}, "values": {"electron_mass_mₑ": 0.7, "electron_masses_by_direction_mₑ": {"along b": 0.28, "along a": 1.9, "along c": 6.2}, "electron_density_of_states_mass_mₑ": 1.4, "effective_density_of_conduction_states_at_300_K_per_cm3": 4.3e+19, "conduction_bottom_at": "Γ", "distance_to_the_next_conduction_band_eV": 0.0, "hole_mass_mₑ": 0.52, "hole_masses_by_direction_mₑ": {"along b": 0.2, "along c": 1.3, "along a": 22}, "hole_density_of_states_mass_mₑ": 1.6, "effective_density_of_valence_states_at_300_K_per_cm3": 5e+19, "valence_top_at": "Γ", "distance_to_the_next_valence_band_eV": 0.0}, "ground_state": {"method": "r²SCAN+rVV10", "program": "dft", "energy_above_hull_meV_per_atom": 0, "magnetic_order": "none"}, "notes_on_the_results": {"notes": ["Spin–orbit coupling may invert these bands, which would make these masses false.", "The gap of these bands, 0.17 eV, is well under HSE06's with spin–orbit coupling, 0.31, so a light band's mass is probably too light.", "The remaining notes are on the crystal's structure and ground state.", "Spin–orbit coupling takes the ground state's density of states at the Fermi level from 0.00 to 0.03 per eV per atom."], "on_the_method": {"known_error": "Spin–orbit coupling takes much of this crystal's gap, so these masses can be far off, which our tests don't cover."}}, "run_times": {"this_property": ["r²SCAN+rVV10 single point with band energies, 7 runs (24 atoms, 40 k-points): from 13 s (bands at 1 k-point) to 83 s (bands at 320 k-points) on 16 vCPUs, summing to 6.4 min.", "BoltzTraP2, band interpolation and Boltzmann transport (24 atoms, 9 bands, 518 irreducible k-points): 8 s on 4 vCPUs (AMD EPYC).", "Together these used 1.7 vCPU-hours."]}}